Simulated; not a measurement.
{"formula": "Mn3VO8", "space_group": "Cmc2_1", "property": "band gap and magnetic moments under pressure", "method": {"name": "r²SCAN+U (U = 1.7 eV on Mn and 1 eV on V), from cells of slightly less and more volume with the shape and atoms relaxed, at 0 K", "program": "dft", "known_error": "In our tests of r²SCAN on nine mostly stiff crystals without moments, the gap's dE/d ln V was on average 1.0 eV from the measured one and its dE/dP 7 meV per GPa, though a soft crystal's error per GPa can be many times that, and those tests say nothing of a magnet's slopes."}, "notes": ["The remaining notes are on the crystal's structure and ground state.", "In our tests on oxides, the gap in r²SCAN with a U missed measured ones by 0.5 eV on average, and was about as often too wide as too narrow.", "r²SCAN+U can choose the wrong magnetic order, or give one to a crystal that really has none.", "With a U, an order of the d orbitals can distort a crystal far more than it really does."], "caution": "Some of these results are doubtful; see the notes after them.", "values": {"gap_slope_with_pressure_meV_per_GPa": null, "gap_slope_with_log_volume_eV": null, "least_direct_gap_slope_with_log_volume_eV": -0.31, "log_moment_slope_with_log_volume": 0.52, "hydrostatic_bulk_modulus_GPa": 151}, "structure": {"cell": {"a": 5.672, "b": 9.836, "c": 8.81}, "sites": [["Mn", "4a", 0, 0.1667, 0], ["Mn", "8b", 0.2478, 0.4148, 0.0019], ["V", "4a", 0, 0.3347, 0.7199], ["O", "4a", 0, 0.0015, 0.3967], ["O", "4a", 0, 0.169, 0.6137], ["O", "4a", 0, 0.3316, 0.1114], ["O", "4a", 0, 0.4789, 0.8781], ["O", "8b", 0.2192, 0.26, 0.8765], ["O", "8b", 0.2481, 0.4169, 0.6141]], "relaxed_in": "r²SCAN+U (U = 1.7 eV on Mn and 1 eV on V)", "starting_structure": "a calculated one from the Materials Project"}, "ground_state": {"method": "r²SCAN+U", "program": "dft", "energy_above_hull_meV_per_atom": 75, "band_gap_eV": 0.96, "magnetic_order": "antiferromagnetic"}, "notes_on_the_results": {"notes": ["With 2% less and more volume (steps of 0.02 in ln V), and the shape and atoms relaxed, in the same magnetic order, the pressure changes by +3.15 and −2.89 GPa, which is a bulk modulus of 151 GPa. Each 1% of volume changes a by 0.28%, b by 0.29% and c by 0.44%.", "The r²SCAN+U gap changes by −15 meV when squeezed and by −6 meV when stretched. Those make no single slope, as the bottom of the conduction bands moves to another k-point when stretched. The squeezed side alone gives a dE/d ln V of 0.74 eV and the stretched side −0.32, and neither counts as a result.", "The least direct gap changes by +4 meV when squeezed and by −9 meV when stretched, so its dE/d ln V is −0.31 eV and its dE/dP is 2.1 meV per GPa. The two sides differ, so that slope is rough.", "The integral of the spin density's size, which is 0.91 μB per atom, changes by −1.00% when squeezed and by +1.08% when stretched, so d ln m/d ln V is 0.52.", "A slope of under 1 eV in the volume is within the method's error, so even its sign is unsure.", "The remaining notes are on the crystal's structure and ground state.", "The crystal's structure is within 0.1 Å of space group P6_3mc.", "The crystal's relaxation began in space group P6_3mc with 24 atoms in the primitive cell, and didn't keep that symmetry.", "Learned potentials relaxed some other structures of this formula and put them higher, and DFT didn't calculate them, so one may still be lower."]}, "run_times": {"this_property": ["r²SCAN+U relaxation in a fixed cell, 6 runs (48 atoms, 90 k-points, spin-polarised): from 51 s (1 step) to 3.0 min (5 steps) on 16 vCPUs, summing to 12 min.", "r²SCAN+U single point with band energies, 3 runs (48 atoms, 90 k-points, bands at 55 k-points, spin-polarised): 95 s to 1.8 min each on 16 vCPUs (AMD EPYC), summing to 5.1 min.", "Together these used 4.6 vCPU-hours."]}}